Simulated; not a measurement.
{"formula": "LiCe3S6", "space_group": "Cmc2_1", "property": "electric field gradients and quadrupole couplings", "method": {"name": "r²SCAN", "program": "dft", "known_error": "In our tests on 74 crystals, none a known magnet or with a U, 83 quadrupole couplings lay typically 10% from the measured ones, but small ones can be far off, and in four salts with nearly degenerate d orbitals Fe's Mössbauer splittings were mostly 1.6 to 3 times too large."}, "notes": ["The gradients are for atoms at rest. Vzz is the tensor's principal value of largest size. A coupling is the size of eQVzz/h, for the isotope's tabulated quadrupole moment Q (Stone, IAEA, INDC(NDS)-0833, 2021). A site's number counts its element's sites in the structure's order.", "Spin–orbit coupling is left out, which can move the gradients at and beside Ce. In our tests it moved some heavy elements' by next to nothing, and Bi's in Bi₂Se₃ by over half.", "The gradients are those of the magnetic state, whose order, uneven filling of the orbitals or slight distortion can give a site a gradient or an asymmetry that the structure's symmetry forbids. Where it makes a site's atoms differ, the largest is given. An NQR line leaves out the hyperfine field of that order, which would split it.", "The remaining notes are on the crystal's structure and ground state.", "r²SCAN leaves the 4f electron of trivalent Ce at the Fermi level, which can make an insulator a metal. A partly filled 4f shell has several states in r²SCAN, and a calculation can end in one that is up to 0.1 eV per atom above the lowest.", "Beside the open 4f shell of trivalent Ce, Eu or Yb, the gap in r²SCAN usually opens at the 4f levels, and was 4 to 8 times too narrow in our tests on five oxides.", "r²SCAN can choose the wrong magnetic order, or give one to a crystal that really has none."], "caution": "The crystal's structure or ground state is in some doubt; see the notes after the results.", "structure": {"cell": {"a": 10.753, "b": 13.24, "c": 6.688}, "sites": [["Li", "4a", 0, 0.1909, 0], ["Ce", "4a", 0, 0.3914, 0.3789], ["Ce", "8b", 0.1799, 0.1048, 0.4681], ["S", "4a", 0, 0.0276, 0.183], ["S", "4a", 0, 0.2289, 0.6345], ["S", "8b", 0.1599, 0.4723, 0.6709], ["S", "8b", 0.1683, 0.2693, 0.1956]], "relaxed_in": "r²SCAN", "starting_structure": "a calculated one from the Alexandria database"}, "values": {"sites": {"Li": {"Vzz_1e21_V_per_m2": -0.052, "asymmetry": 0.07, "Vzz_axis": "at 76° to its shortest bond (to S)", "isotope": "7Li", "quadrupole_coupling_size_MHz": 0.05, "highest_NQR_line_MHz": 0.025}, "Ce1": {"Vzz_1e21_V_per_m2": null}, "Ce2": {"Vzz_1e21_V_per_m2": null}, "S1": {"Vzz_1e21_V_per_m2": -3.19, "asymmetry": 0.13, "isotope": "33S", "quadrupole_coupling_size_MHz": 5.36, "highest_NQR_line_MHz": 2.69}, "S2": {"Vzz_1e21_V_per_m2": 0.163, "asymmetry": 0.6, "isotope": "33S", "quadrupole_coupling_size_MHz": 0.273, "highest_NQR_line_MHz": 0.145}, "S3": {"Vzz_1e21_V_per_m2": -0.91, "asymmetry": 0.6, "isotope": "33S", "quadrupole_coupling_size_MHz": 1.52, "highest_NQR_line_MHz": 0.806}, "S4": {"Vzz_1e21_V_per_m2": 0.68, "asymmetry": 0.57, "isotope": "33S", "quadrupole_coupling_size_MHz": 1.14, "highest_NQR_line_MHz": 0.6}}}, "ground_state": {"method": "r²SCAN", "program": "dft", "energy_above_hull_meV_per_atom": 26, "magnetic_order": "antiferromagnetic", "kind_of_order_is_decided_in_this_method": false}, "notes_on_the_results": {"notes": ["In 10²¹ V/m², Vzz comes out as +2.81 (asymmetry 0.02) at Ce1 and −8.89 (asymmetry 0.67) at Ce2. That isn't given as a value, since the f shell may be partly filled, and this calculation can't be relied on for which of its orbitals are filled.", "Among the atoms of Li, Vzz lies along 2 different directions.", "The remaining notes are on the crystal's structure and ground state.", "The magnetic order is undecided, since the lowest states are too close to rank with confidence."]}, "run_times": {"this_property": ["r²SCAN single point with electric field gradients (20 atoms, 90 k-points, spin-polarised): 4.5 min on 16 vCPUs (Intel Xeon)."]}}